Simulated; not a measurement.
{"formula": "Mg4ZnSe5", "space_group": "R3m", "property": "point defect", "of": {"defect": "interstitial H"}, "method": {"name": "DD-RSH-CAM supercell at one k-point, with the atoms held where r²SCAN+rVV10 left them after a search in PBEsol, and corrected for its size", "program": "VASP 6.6.1, with our DFT code for the band gap and the permittivities, and pydefect 0.10.1 for the correction", "known_error": "Hydrogen's levels were 0.13 eV from measured ones on average in eight semiconductors, though in wide gaps it came out deep where a shallow state is also seen."}, "notes": ["Charges from +1 to −1 were calculated, in a supercell of 70 atoms whose images lie 11.0 Å apart. There, at one mean-value k-point, away from Γ, VASP relaxed eleven defect structures with PBEsol, and then, with r²SCAN+rVV10, the best at each charge that the defect held. A relaxation stops, often at its first step in the second functional, once it is predicted to gain under 4 meV more in the first or 8 meV in the second, and that gain is counted. One that runs out of steps may have up to 50 meV left. The size correction (after Kumagai and Oba) uses a static permittivity of 7.0 to 7.3 by axis.", "Only its likeliest places were calculated, so a lower one may have been missed. Only the nearest neighbours are listed, so longer bonds may be left out.", "The remaining notes are on the crystal's structure and ground state.", "The gap in r²SCAN+rVV10 is typically 20 to 30% too narrow, by our tests."], "structure": {"cell": {"a": 4.146, "c": 50.966}, "sites": [["Mg", "3a", 0, 0, 0], ["Mg", "3a", 0, 0, 0.1979], ["Mg", "3a", 0, 0, 0.4011], ["Mg", "3a", 0, 0, 0.5989], ["Zn", "3a", 0, 0, 0.7994], ["Se", "3a", 0, 0, 0.1475], ["Se", "3a", 0, 0, 0.3508], ["Se", "3a", 0, 0, 0.5486], ["Se", "3a", 0, 0, 0.7514], ["Se", "3a", 0, 0, 0.9497]], "relaxed_in": "r²SCAN+rVV10", "starting_structure": "a calculated one from the Alexandria database"}, "values": {"host_band_gap_eV": 4.01, "stable_charges": [1, -1], "transition_levels": [{"charges": "+1/-1", "above_valence_band_eV": 2.36, "below_conduction_band_eV": 1.65}]}, "ground_state": {"method": "r²SCAN+rVV10", "program": "our DFT code", "energy_above_hull_meV_per_atom": 30, "magnetic_order": "none"}, "notes_on_the_results": {"notes": ["VASP then ran DD-RSH-CAM on three of the defect's structures and on the perfect cell, with the atoms held. Those are the states that were stable in r²SCAN or might become so, and the hybrid hasn't tested any other charge. The valence-band top is the perfect cell's highest level, moved by r²SCAN's step from its k-point to the true top, and the gap of 4.0 eV is DD-RSH-CAM's by our DFT code. DD-RSH-CAM's share of exact exchange falls from 100% at short range to 22% at long range, which is the inverse of the crystal's electronic permittivity, and is half way between at 0.4 Å.", "As the Fermi level rises through the gap, the defect's charge goes from +1 to −1. (+1/−1) lies 2.36 eV above the valence-band top and 1.65 eV below the conduction-band bottom. It takes more than one electron at once (negative U), and there the charge 0 lies 0.60 eV higher.", "Counting from the valence-band top, the study from r²SCAN+rVV10's energies, in HSE06's gap of 3.0 eV, has (+1/−1) at 1.60 eV. That puts (+1/−1) 1.45 eV below HSE06's conduction-band bottom.", "At a charge of +1, it has 1 Se at 1.53 Å. At a charge of −1, it has 4 Mg at 2.12 to 2.25 Å."]}, "run_times": {"this_property": ["Our DFT code, r²SCAN DFPT permittivity and Born charges with their ground state (10 atoms, 100 k-points, further k-points of its own for the field's response): 2.4 min on 4 vCPUs (Intel Xeon Platinum 8488C).", "Our DFT code, RPA@r²SCAN dielectric matrix at one q-point with its ground state (10 atoms, 4 k-points, 1,055 empty bands, 150 eV screening cutoff): 13 s on 16 vCPUs (AMD EPYC).", "Our DFT code, DD-RSH-CAM single point (10 atoms, 49 k-points): 35 s on 16 vCPUs (AMD EPYC).", "Our DFT code, r²SCAN single point, 2 runs (10 atoms): 6 s (49 k-points) and 10 s (196 k-points) on 4 vCPUs (AMD EPYC 9R45).", "Our DFT code, r²SCAN single point with band energies, 3 runs (10 atoms): from 6 s (49 k-points, bands at 3 k-points) to 13 s (49 k-points, bands at 28 k-points) on 4 vCPUs, summing to 28 s.", "Our DFT code, HSE06 single point (10 atoms, 49 k-points): 31 s on 16 vCPUs (Intel Xeon).", "Our DFT code, r²SCAN DFPT Γ-point phonons, permittivity and Born charges with their ground state (10 atoms, 100 k-points, further k-points of its own for the field's response): 3.6 min on 4 vCPUs (Intel Xeon).", "pydefect, finite-size charge corrections, 13 runs: 2 to 3 s each on 4 vCPUs (AMD EPYC), summing to 27 s.", "Its runs, timed or not, include those on the perfect crystal, and the semilocal search for the defect's structures."]}}